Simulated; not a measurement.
{"formula": "K2PdCl6", "space_group": "Fm-3m", "property": "elastic stiffness", "method": {"name": "r²SCAN, from the stresses under strains of about 1% with the atoms relaxed, at 0 K", "program": "dft", "known_error": "In our tests of r²SCAN on semiconductors and insulators without moments, the bulk modulus was typically 6% from the measured one (167 crystals), and the shear modulus 4%, mostly too high (57)."}, "notes": ["The constants are the independent ones, in Voigt's notation.", "The first three moduli are a polycrystal's, as Hill's means of Reuss's and Voigt's bounds, and they give the sound speeds and the Debye temperature. The hydrostatic bulk modulus is a single crystal's, in the limit of zero pressure. The minimum conductivity is Cahill's estimate of what vibrations alone would carry in the same solid fully disordered, at high temperature, and isn't the crystal's.", "An elastically stable crystal can still have unstable vibrations.", "The remaining notes are on the crystal's structure and ground state.", "In our tests on compounds of Rh, Ir, Pd, Pt or Au with oxygen or a halogen, the gap in r²SCAN was typically 30 to 50% narrower than HSE06's, which may itself be too wide."], "values": {"bulk_modulus_GPa": 17.7, "shear_modulus_GPa": 9.4, "young_modulus_GPa": 24.0, "poisson_ratio": 0.27, "elastically_stable": true, "elastic_constants_GPa": {"C11": 27.1, "C12": 13.0, "C44": 11.4}, "density_g_per_cm3": 2.84, "hydrostatic_bulk_modulus_GPa": 17.7, "bulk_modulus_bounds_GPa": [17.7, 17.7], "shear_modulus_bounds_GPa": [9.2, 9.7], "universal_anisotropy_index": 0.26, "bulk_over_shear_modulus": 1.88, "young_moduli_along_x_y_z_GPa": [18.7, 18.7, 18.7], "linear_compressibilities_along_x_y_z_per_TPa": [18.8, 18.8, 18.8], "longitudinal_sound_speed_km_per_s": 3.27, "transverse_sound_speed_km_per_s": 1.82, "mean_sound_speed_km_per_s": 2.03, "debye_temperature_K": 204, "minimum_lattice_thermal_conductivity_W_per_m_K": 0.44}, "structure": {"cell": {"a": 9.758}, "sites": [["K", "8c", 0.25, 0.25, 0.25], ["Pd", "4a", 0, 0, 0], ["Cl", "24e", 0.2385, 0, 0]], "relaxed_in": "r²SCAN", "starting_structure": "a measured one from the Crystallography Open Database"}, "ground_state": {"method": "r²SCAN", "program": "dft", "energy_above_hull_meV_per_atom": 0, "magnetic_order": "none"}, "run_times": {"this_property": ["r²SCAN relaxation in a fixed cell for the elastic constants, 2 runs (9 atoms, 5×5×5 k-mesh, 3 steps): 8 to 9 s each on 16 vCPUs (AMD EPYC).", "r²SCAN relaxation in a fixed cell for the elastic constants (9 atoms, 5×5×5 k-mesh, 2 steps): 10 s on 4 vCPUs (AMD EPYC).", "Together these used 5.2 vCPU-minutes."]}}